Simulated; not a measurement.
{"material": "amorphous SiO₂/largely crystalline HfO₂ with an oxide layer of 50% Ce and 50% Yb, at 3.6×10¹⁴ cations/cm²", "family": "thinner and thicker dipole layers between amorphous silica and largely crystalline hafnia", "design": {"dopant": "Ce", "codopant": "Yb", "share": 50, "cations": 4}, "added_cations_1e14_per_cm2": {"Ce": 1.81, "Yb": 1.81}, "method": "Learned potentials made this structure. NEP89 quenched the two films, and PET-MAD relaxed them, and then, with every mass set to 25 u, melted the middle of the stack at 5000 K, held it at 3200 K for 4.5 ps, cooled it to 1400 K in 9 ps and then to 100 K, and relaxed it. r²SCAN in VASP at 420 eV (PAW, Γ point, dipole correction) then relaxed it for up to 12 steps, towards 0.12 eV/Å. Atoms tagged 0 stayed where the potentials put them, and those tagged 2 moved as one body. A threshold shift is the vacuum step of a blank, which is the same stack with a layer of HfO₂, less this stack's. The learned potential is poor for open 4f shells, so it melted Lu in place of Yb, and only the DFT relaxation tells the two apart. There Yb is trivalent, with its 4f electrons held in the core, so their levels are left out of the gap. Our DFT code has no PAW file of Eu, Gd or Yb with 4f in the core, so VASP calculated these cells. The undoped ones are our DFT code's. The blank's layer has as many cations as this one. What HSE06 adds to the blank is taken from a blank with eight. No cell was tested for whether bonds still join the silica to the hafnia.", "check_against_measurements": "At this dose the method failed its check. With La, Al and Y, mean shifts from the blank were 0.165 V off, where predicting no shift gives 0.166, though the three came out in the measured order. From the stack with no layer, which wasn't the check's zero, they were 0.05 V off. The measured values were interpolated or scaled from other doses, and the other elements and quantities are unchecked at this one. No measured shift was compared for Ce. No measured shift was compared for Yb.", "limits": "There is no silicon channel, gate metal or fixed charge, and the layer was put at the interface by hand. The potentials have no explicit long-range electrostatics. PET-MAD's energies favour large dipoles more than r²SCAN's do, so it probably exaggerates differences between layers. The slab's free faces can set its gap. The melt's height is fixed by an assumed volume for each oxide, which the added thickness mostly repeats.", "note": "This is one small glass. Its step scatters from glass to glass by 0.6 to 1.2 V, depending on the layer, so only the mean of many is a prediction. A state's shares are of its weight inside VASP's PAW spheres, and another division would give other shares.", "zero_of_the_shifts": "The blank only adds HfO₂ to HfO₂, which should shift nothing, yet its vacuum step lies 0.21 ± 0.05 V from that of the stack with no layer, for an unknown cause. So the zero of these shifts is unsure by about that much, and those from the blank were mostly more negative than the measured ones.", "threshold_shift_of_all_cells_V": {"mean": -0.228, "standard_error": 0.074, "cells": 122, "mean_from_the_stack_with_no_layer": -0.015}, "r2SCAN": {"vacuum_step_hafnia_less_silica_eV": -1.18, "slab_gap_eV": 1.594, "highest_filled_state_shares": {"Si": 0.0, "O": 0.9, "Hf": 0.09, "Yb": 0.0, "Ce": 0.0}, "lowest_empty_state_shares": {"Si": 0.0, "O": 0.02, "Hf": 0.0, "Yb": 0.0, "Ce": 0.98}, "threshold_shift_V": -0.683, "largest_force_left_eV_per_angstrom": 0.347, "dopants": {"Ce": {"effective_coordination_number": 4.12, "oxygen_bond_angstrom": 2.192, "share_of_its_oxygens_on_Si": 0.4, "share_of_its_oxygens_on_Hf": 0.8}, "Yb": {"effective_coordination_number": 5.87, "oxygen_bond_angstrom": 2.236, "share_of_its_oxygens_on_Si": 0.38, "share_of_its_oxygens_on_Hf": 0.69}}, "Si_O_Si_bridges": 41, "oxygens_on_one_Si": 14, "O_O_bonds": 0}, "structure_from_the_learned_potentials": {"cell_angstrom": [10.5, 10.5, 28.0], "elements": "Si O Si O O O O O O Si O O O O Si Si O Si O Si O O O O Si O Si Si O O Si O O Si Si Si O O O Si O Si O O O Si Si Si Si O O O O O O O O O O O Si Si O O Si O O Si O O O O Hf O O O O O O O O O O O Hf Hf Hf O Hf O O O O O Hf Hf O O Hf O Hf O O O Hf O O O O Hf Hf O O Hf O O O O Hf Hf O O Hf Hf O O Hf O O Hf O O O Hf Hf O O O Hf O Hf O Hf O O O O O Yb Ce O Yb O O Ce", "tags": "11101010110010101110000110000110000010011010110111100110111000100001110011112122211211121222111221212222121122212221211121121112211112211221222211111111111", "positions_angstrom": [[4.967, 1.831, 13.66], [10.401, 0.962, 10.432], [1.072, 6.503, 13.313], [9.895, 1.526, 6.209], [5.314, 3.387, 13.753], [2.95, 8.216, 5.487], [0.318, 5.136, 13.507], [3.954, 6.67, 8.912], [7.594, 9.524, 14.644], [7.231, 10.282, 13.232], [7.539, 0.433, 5.441], [5.524, 9.154, 5.412], [2.584, 6.512, 13.924], [8.316, 4.594, 7.853], [6.886, 8.758, 10.826], [4.426, 3.384, 8.735], [3.005, 4.148, 12.294], [6.963, 5.276, 8.544], [1.987, 2.389, 10.54], [0.412, 2.685, 6.752], [1.203, 8.597, 7.398], [1.874, 0.763, 8.377], [1.94, 2.366, 6.336], [6.369, 6.732, 7.978], [8.194, 5.964, 11.23], [10.326, 4.081, 6.187], [7.068, 9.426, 5.882], [8.041, 10.284, 8.482], [0.317, 2.795, 8.381], [5.625, 8.337, 9.937], [9.939, 1.053, 12.023], [9.375, 7.399, 7.433], [2.1, 6.208, 6.981], [9.219, 7.242, 5.815], [4.06, 9.236, 6.142], [2.875, 1.327, 7.187], [9.329, 2.495, 12.33], [3.12, 4.274, 8.407], [8.546, 5.795, 5.49], [4.141, 4.265, 16.67], [6.399, 1.124, 13.378], [1.636, 7.568, 6.209], [7.914, 7.581, 11.215], [5.764, 4.244, 8.382], [7.186, 5.363, 10.132], [3.296, 2.844, 11.396], [8.265, 1.59, 6.318], [5.125, 7.702, 8.54], [0.454, 6.7, 10.426], [4.492, 3.025, 10.31], [7.633, 9.971, 10.004], [0.289, 7.352, 5.282], [3.415, 0.221, 6.143], [9.686, 5.754, 10.631], [1.132, 7.093, 11.817], [9.588, 9.929, 8.146], [9.402, 5.851, 17.05], [3.773, 1.686, 12.482], [8.731, 10.457, 12.549], [7.849, 1.303, 7.896], [10.303, 8.498, 8.196], [2.657, 5.803, 8.456], [1.483, 5.902, 9.515], [7.112, 9.356, 7.514], [8.732, 4.411, 6.309], [4.313, 8.902, 7.693], [8.168, 8.371, 5.281], [0.995, 1.713, 9.44], [0.558, 0.511, 13.071], [0.028, 8.094, 9.727], [4.19, 2.051, 7.832], [7.878, 3.098, 5.816], [7.821, 9.975, 17.338], [6.326, 0.899, 16.915], [6.687, 6.458, 16.768], [7.91, 3.248, 18.372], [0.747, 4.34, 22.718], [3.284, 4.003, 18.019], [4.249, 4.34, 22.718], [0.748, 9.589, 22.719], [9.5, 1.931, 20.709], [4.288, 1.163, 18.823], [0.208, 2.713, 14.805], [7.749, 9.588, 22.718], [9.564, 7.142, 18.506], [0.741, 10.055, 17.441], [6.187, 7.323, 18.56], [4.25, 9.589, 22.718], [2.273, 8.013, 15.419], [6.0, 9.906, 20.899], [5.997, 1.933, 20.709], [9.5, 9.906, 20.898], [8.12, 3.968, 15.285], [7.698, 5.963, 19.076], [9.26, 3.945, 13.699], [2.498, 8.438, 22.289], [4.246, 7.149, 22.656], [2.704, 9.017, 17.414], [9.5, 3.189, 22.291], [0.579, 3.289, 18.45], [4.249, 5.774, 21.188], [7.751, 4.339, 22.719], [7.751, 7.147, 22.659], [4.25, 1.899, 22.666], [2.311, 7.232, 18.542], [2.499, 4.658, 20.9], [1.917, 6.641, 16.712], [4.281, 6.624, 18.91], [9.5, 4.653, 20.896], [5.999, 3.188, 22.292], [9.5, 8.438, 22.29], [0.602, 8.519, 18.711], [0.749, 7.147, 22.663], [4.25, 0.527, 21.193], [2.493, 7.184, 20.705], [5.623, 3.677, 17.168], [0.75, 1.898, 22.664], [0.77, 0.774, 19.112], [4.047, 4.923, 13.875], [9.559, 2.129, 18.645], [2.501, 1.936, 20.71], [4.131, 8.725, 15.13], [7.788, 4.777, 17.012], [2.499, 3.19, 22.293], [9.517, 0.832, 17.117], [5.404, 6.347, 13.466], [2.315, 2.376, 18.613], [6.0, 4.656, 20.901], [6.0, 7.182, 20.707], [6.127, 2.083, 18.465], [1.265, 9.896, 15.417], [2.223, 1.215, 16.971], [0.747, 6.045, 19.146], [7.75, 0.524, 21.191], [0.749, 5.776, 21.189], [3.247, 3.612, 15.423], [7.717, 0.727, 19.057], [7.749, 1.897, 22.661], [0.751, 0.526, 21.192], [8.12, 5.277, 12.658], [7.751, 5.773, 21.189], [9.502, 7.181, 20.707], [5.999, 8.439, 22.289], [2.5, 9.91, 20.901], [4.431, 5.668, 15.862], [7.934, 8.515, 18.716], [6.367, 9.307, 12.265], [9.521, 8.923, 16.618], [9.91, 9.506, 14.419], [1.884, 1.77, 14.697], [4.201, 1.079, 14.888], [4.304, 10.422, 16.735], [0.46, 7.729, 14.216], [5.896, 8.886, 17.218], [5.877, 7.517, 15.02]]}, "structure_after_r2SCAN": {"cell_angstrom": [10.5, 10.5, 28.0], "elements": "Si O Si O O O O O O Si O O O O Si Si O Si O Si O O O O Si O Si Si O O Si O O Si Si Si O O O Si O Si O O O Si Si Si Si O O O O O O O O O O O Si Si O O Si O O Si O O O O Hf O O O O O O O O O O O Hf Hf Hf O Hf O O O O O Hf Hf O O Hf O Hf O O O Hf O O O O Hf Hf O O Hf O O O O Hf Hf O O Hf Hf O O Hf O O Hf O O O Hf Hf O O O Hf O Hf O Hf O O O O O Yb Ce O Yb O O Ce", "tags": "11101010110010101110000110000110000010011010110111100110111000100001110011112122211211121222111221212222121122212221211121121112211112211221222211111111111", "positions_angstrom": [[5.106, 2.102, 13.528], [10.413, 1.051, 10.421], [1.182, 6.793, 13.296], [9.895, 1.526, 6.209], [5.426, 3.668, 13.491], [2.95, 8.216, 5.487], [0.352, 5.488, 13.58], [3.954, 6.67, 8.912], [7.732, 9.872, 14.637], [7.351, 10.504, 13.172], [7.539, 0.433, 5.441], [5.524, 9.154, 5.412], [2.71, 6.783, 13.859], [8.316, 4.594, 7.853], [6.888, 8.802, 10.84], [4.426, 3.384, 8.735], [2.984, 4.267, 12.281], [6.968, 5.269, 8.566], [2.011, 2.445, 10.526], [0.412, 2.685, 6.752], [1.203, 8.597, 7.398], [1.874, 0.763, 8.377], [1.94, 2.366, 6.336], [6.378, 6.747, 8.037], [8.2, 5.998, 11.241], [10.326, 4.081, 6.187], [7.068, 9.426, 5.882], [8.041, 10.284, 8.482], [0.317, 2.795, 8.381], [5.597, 8.376, 9.984], [10.019, 1.283, 12.0], [9.375, 7.399, 7.433], [2.1, 6.208, 6.981], [9.219, 7.242, 5.815], [4.06, 9.236, 6.142], [2.875, 1.327, 7.187], [9.43, 2.73, 12.32], [3.12, 4.274, 8.407], [8.546, 5.795, 5.49], [4.36, 4.694, 16.509], [6.492, 1.346, 13.158], [1.636, 7.568, 6.209], [7.909, 7.609, 11.171], [5.764, 4.244, 8.382], [7.223, 5.336, 10.151], [3.291, 2.959, 11.379], [8.265, 1.59, 6.318], [5.122, 7.718, 8.575], [0.477, 6.724, 10.43], [4.506, 3.09, 10.318], [7.62, 10.005, 10.005], [0.289, 7.352, 5.282], [3.415, 0.221, 6.143], [9.72, 5.784, 10.712], [1.251, 7.198, 11.747], [9.588, 9.929, 8.146], [9.582, 6.445, 16.889], [3.804, 1.838, 12.484], [8.841, 10.668, 12.502], [7.849, 1.303, 7.896], [10.303, 8.498, 8.196], [2.657, 5.803, 8.456], [1.47, 5.901, 9.501], [7.112, 9.356, 7.514], [8.732, 4.411, 6.309], [4.313, 8.902, 7.693], [8.168, 8.371, 5.281], [1.022, 1.746, 9.43], [0.668, 0.801, 13.043], [0.007, 8.095, 9.722], [4.19, 2.051, 7.832], [7.878, 3.098, 5.816], [7.999, 10.468, 17.246], [6.541, 1.39, 16.809], [6.815, 6.922, 16.637], [8.133, 3.774, 18.286], [0.966, 4.966, 22.559], [3.484, 4.491, 17.852], [4.467, 4.966, 22.559], [0.967, 10.215, 22.56], [9.719, 2.557, 20.55], [4.508, 1.691, 18.687], [0.382, 2.995, 14.734], [7.967, 10.214, 22.559], [9.782, 7.74, 18.342], [0.973, 10.542, 17.336], [6.384, 7.84, 18.42], [4.468, 10.214, 22.559], [2.491, 8.42, 15.288], [6.218, 10.532, 20.74], [6.216, 2.559, 20.55], [9.718, 10.531, 20.739], [8.361, 4.356, 15.335], [7.921, 6.518, 18.921], [9.402, 4.192, 13.706], [2.717, 9.064, 22.13], [4.464, 7.774, 22.497], [2.935, 9.465, 17.29], [9.718, 3.815, 22.132], [0.785, 3.77, 18.18], [4.468, 6.399, 21.029], [7.97, 4.965, 22.56], [7.97, 7.773, 22.5], [4.469, 2.525, 22.506], [2.536, 7.73, 18.411], [2.717, 5.284, 20.741], [2.195, 7.077, 16.595], [4.499, 7.108, 18.803], [9.718, 5.279, 20.737], [6.218, 3.814, 22.133], [9.718, 9.064, 22.13], [0.861, 9.054, 18.614], [0.968, 7.773, 22.503], [4.469, 1.152, 21.034], [2.712, 7.81, 20.546], [5.84, 4.158, 17.043], [0.968, 2.524, 22.505], [0.985, 1.321, 18.962], [4.172, 5.214, 13.684], [9.774, 2.631, 18.474], [2.719, 2.562, 20.551], [4.343, 9.076, 14.99], [8.019, 5.323, 16.975], [2.718, 3.816, 22.134], [9.731, 1.273, 16.983], [5.455, 6.675, 13.207], [2.512, 2.884, 18.448], [6.219, 5.282, 20.741], [6.218, 7.808, 20.548], [6.358, 2.611, 18.326], [1.465, 10.273, 15.323], [2.447, 1.652, 16.835], [0.94, 6.608, 18.99], [7.969, 1.149, 21.032], [0.967, 6.401, 21.03], [3.471, 3.978, 15.287], [7.944, 1.272, 18.912], [7.968, 2.523, 22.502], [0.969, 1.152, 21.033], [8.123, 5.398, 12.708], [7.97, 6.399, 21.03], [9.721, 7.807, 20.548], [6.218, 9.064, 22.129], [2.719, 10.536, 20.742], [4.664, 6.041, 15.61], [8.117, 9.043, 18.614], [6.506, 9.388, 12.324], [9.737, 9.351, 16.594], [10.072, 9.851, 14.413], [2.092, 2.109, 14.558], [4.418, 1.451, 14.846], [4.537, 10.865, 16.687], [0.657, 8.112, 14.114], [6.083, 9.386, 17.149], [6.03, 7.804, 14.796]]}, "run_times": ["melt and quench of 2 cells with the learned potential PET-MAD, 64 runs (155 atoms): 1,972 to 4,486 s each on 4 vCPUs (AMD EPYC, Intel Xeon).", "r²SCAN relaxation in VASP, 128 runs (155 atoms): 1,279 to 12,850 s each on 16 vCPUs (AMD EPYC, Intel Xeon).", "HSE06 single point in VASP, 4 runs (155 atoms): 1,274 to 2,523 s each on 16 vCPUs (AMD EPYC, Intel Xeon)."]}